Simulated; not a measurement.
{"formula": "CaCuCl3", "space_group": "C2/c", "property": "relaxed structure and formation energy", "method": {"name": "r²SCAN+rVV10", "program": "dft"}, "notes": ["A learned potential took the relaxation's first steps, and DFT finished it. No distortion of lower symmetry was looked for, except any that an order of spins or orbitals brings, so the crystal may be unstable against one.", "The hull is built from a list of measured and predicted phases of these elements, in the same method. Most of those were relaxed by a learned potential and then loosely by DFT, which in a few left the potential's cell as it was.", "In our tests the cohesive energies of 22 transition metals missed by 0.4 eV per atom on average, and a compound carries its elements' errors in proportion.", "A label such as Ca1 counts that element's sites, in the structure's order.", "The formation energy is relative to fcc Ca, fcc Cu and Cl₂ molecules.", "Our list of phases has no other structure of this formula, so none was compared.", "r²SCAN binds monovalent Cu in halides too weakly against divalent Cu and the metal, by 0.3 to 0.5 eV for each Cu atom in our tests against measurement. So it makes the real CuCl, CuBr and CuI unstable, and halides with less Cu too stable.", "r²SCAN+rVV10 puts Cu's and Ag's filled d levels too high, so such a compound's gap is typically 1 to 2 eV too narrow, and can close."], "structure": {"cell": {"a": 11.924, "b": 11.736, "c": 6.937, "beta": 101.59}, "sites": [["Ca", "4e", 0, 0.0884, 0.25], ["Ca", "4e", 0, 0.7327, 0.25], ["Cu", "8f", 0.1137, 0.4175, 0.2835], ["Cl", "8f", 0.1201, 0.0883, 0.6283], ["Cl", "8f", 0.128, 0.2526, 0.1222], ["Cl", "8f", 0.1325, 0.4224, 0.612]], "relaxed_in": "r²SCAN+rVV10", "before_relaxation": {"source": "a calculated one from the Alexandria database", "space_group": "C2/c", "cell": {"a": 13.265, "b": 11.817, "c": 6.963, "beta": 100.66}, "sites": [["Ca", "4e", 0, 0.0881, 0.25], ["Ca", "4e", 0, 0.7317, 0.25], ["Cu", "8f", 0.1044, 0.4169, 0.2844], ["Cl", "8f", 0.1081, 0.0894, 0.6249], ["Cl", "8f", 0.1183, 0.2534, 0.1202], ["Cl", "8f", 0.1257, 0.4224, 0.6143]]}}, "values": {"formation_energy_eV_per_atom": -1.896, "energy_above_hull_meV_per_atom": 43, "cohesive_energy_eV_per_atom": 3.95, "band_gap_eV": 2.57, "gap_is_direct": true, "least_direct_gap_eV": 2.57, "density_g_per_cm3": 2.93, "volume_Å3_per_atom": 23.77, "magnetic_order": "none", "dimensions_of_bonding": 3, "is_polar": false, "nearest_neighbours_Å": {"Cu–Cl": 2.25, "Ca–Cl": 2.71}, "neighbours": {"Ca1": "6 Cl (2 at 2.72, 2 at 2.73 and 2 at 2.75 Å) [CaCl₆ octahedron, angles 82 to 95°]", "Ca2": "6 Cl (2 at 2.71, 2 at 2.73 and 2 at 2.77 Å) [CaCl₆ octahedron, angles 81 to 97°]", "Cu": "4 Cl (1 at 2.25, 2 at 2.26 and 1 at 3.11 Å) and 1 Cu at 2.66 Å [CuCl₃ trigonal plane; 3 more Cl at 3.59 to 3.68 Å]", "Cl1": "3 Ca (1 at 2.73, 1 at 2.75 and 1 at 2.77 Å) and 1 Cu at 3.11 Å", "Cl2": "1 Cu at 2.26 Å and 2 Ca at 2.72 and 2.73 Å", "Cl3": "2 Cu at 2.25 and 2.26 Å (124° apart) and 1 Ca at 2.71 Å"}, "shortest_distances_of_other_pairs_Å": {"Ca–Cu": 3.93}, "lowest_mixture_of_other_formulas": [{"formula": "CaCl2", "space_group": "Pbca", "share_of_atoms": 0.6, "formation_energy_eV_per_atom": -2.808, "structure_is_by_analogy": true}, {"formula": "Cu3Cl4", "space_group": "I-42m", "share_of_atoms": 0.35, "formation_energy_eV_per_atom": -0.725, "structure_is_from": "OQMD"}, {"formula": "Cu", "share_of_atoms": 0.05}], "energy_above_that_mixture_meV_per_atom": 43}, "notes_on_the_results": {"notes": ["Through its 6 Cl, Ca1 shares edges with 5 Ca, and corners with 6 Cu. Through its 6 Cl, Ca2 shares edges with 3 Ca, and corners with 8 Cu. Through its 4 Cl, Cu shares corners with 7 Ca and 2 Cu (Cu–Cl–Cu 124°).", "The crystal's strongest bonds, judged by their lengths, formed layers before its relaxation, and now form a three-dimensional network. A bond that joins them, Cu–Cl, has shortened from 3.75 to 3.11 Å.", "The CaCl₂ in the mixture lies 10 meV per atom below a measured form, which is in space group Pnnm (COD 1011280).", "No moments survive from a start with parallel spins.", "The band gap is direct, at Γ. The valence bands are as high at a point near k = (0, 0.43, 0), to within 0.01 eV. Here k is in the reciprocal axes of the conventional cell."], "on_the_method": {"known_error": "On compounds with a large volume per atom in our tests, it missed measured formation enthalpies by 0.06 eV per atom and volumes by 1.7% on average. Its competing phases and elements may have used any of our builds. Put on one zero, their energies agreed within 0.13 meV per atom in nine of ten, but about one magnetic run in fifty ended in another state."}}, "run_times": {"relaxation_and_ground_state": ["The learned potential PET-MAD, first guess at the structure, which DFT may not use (20 atoms): 10 s on 4 vCPUs (AMD EPYC).", "r²SCAN+rVV10 single point (20 atoms, 24 k-points, spin-polarised): 23 s on 16 vCPUs (Intel Xeon).", "r²SCAN+rVV10 relaxation, 2 runs (20 atoms): 16 s (96 k-points, 2 steps) and 17 s (24 k-points, 6 steps) on 16 vCPUs (Intel Xeon).", "r²SCAN+rVV10 single point with band energies, 2 runs (20 atoms, 24 k-points): 14 s (bands at 20 k-points) and 21 s (bands at 67 k-points) on 16 vCPUs (Intel Xeon).", "Together these used 25 vCPU-minutes."]}}